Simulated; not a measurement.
{"material": "amorphous Si₀.₈Al₀.₂O₁.₉ on monolayer WSe₂", "family": "amorphous insulators on monolayer channels", "design": {"channel": "WSe2", "host": "Si", "guest": "Al", "share": 0.2, "nitrogen": 0}, "what": "one periodic stack of amorphous Si₀.₈Al₀.₂O₁.₉ and monolayer WSe₂, with two interfaces", "formula": "Al10W12H8O99Se24Si40", "method": "A stack is periodic, with one perfect trigonal prismatic sheet of 12 formula units between the two faces of a film of the insulator. The film was melted and quenched alone by the learned potential PET-MAD, with every mass set to 25 u, and four hydrogens on each face, which extra anions balance (two H₂O in an oxide). Restraints kept it within 21 Å, the anions apart, and each hydrogen on an anion near its face. That potential, with D3's dispersion, laid the sheet on the film and set the stack's height. Then r²SCAN+rVV10 relaxed its atoms for up to about eight steps at Γ, and r²SCAN at one other k-point lined up the sheet and the film's middle by the potentials at their atoms. The insulator's edges are medians over 6 cells of the glass alone, which PET-MAD quenched and r²SCAN relaxed. They are from PBE0 with 1/ε∞ of exact exchange, in one snapshot of PET-MAD's zero-point and 300 K vibrations. The sheet is cut from the 2H crystal, as r²SCAN+rVV10 relaxes that. Its edges are the free sheet's in HSE06, each moved as spin–orbit coupling moves r²SCAN's. The code is our DFT code, but for the crystal, the spin–orbit shifts and the glass's ε∞, which are VASP's.", "check_against_measurements": {"summary": "This method failed its check, against 20 barriers for holes by photoemission on MoS₂ and WS₂ of one or more layers. A change of insulator was 1.31 eV off (root mean square), where 0.5 was allowed and predicting no change gives 1.28. The values were 1.0 eV off, and the worst, one each of TiO₂ and ZnO, 2.5 eV. Three changes of channel on silica were 0.95 eV off, against 0.57. Six conduction edges by internal photoemission were from 0.4 eV too low to 1.4 eV too high. These figures are from before hydrogen was tethered to the anions in the melt. The channel's gap, which the barrier for electrons subtracts, is unchecked, as are the density, the permittivity and the bonds.", "properties": {}}, "caveats": ["The barriers rest on the dipoles of the film's faces, which the potential and the assumed amount of hydrogen set, and the standard errors leave that out. The potential feels no long-range field, and nothing keeps a film unpolarised. So a stack's barriers are for the film's middle, between faces whose own can differ by 2 eV. An insulator that is grown on a sheet may meet it quite differently, and its screening of the sheet's gap isn't included.", "A stack has a gap if r²SCAN gives it over 0.3 eV at its one k-point. The others are averaged in, and the mean is unsound if they are the majority.", "By our own rule, a cell is partly crystallised if its cations' strongest Bragg peak is over half a perfect crystal's. Glassy ones have 0.15 to 0.4 of it, and some lie between.", "The hybrid's gaps of these glasses can miss those of real films by about 2 eV either way. Silica's is 9.9 eV against a measured 8.9 (Afanas'ev and Stesmans, 2000).", "The quick quench leaves defects in some films, such as molecules of water, or silicon with under four anions."], "against_photoemission": "This very pair wasn't compared. In the check's SiO₂ on multilayer WSe₂, the insulator's conduction edge over the channel's valence edge is 0.41 eV below one group's measured value. This design may miss by another amount.", "this_stack": {"electron_barrier_ev": 2.505, "hole_barrier_ev": 4.709, "r2scan_gap_at_one_k_point_ev": 2.292}, "mean_of_all_stacks": {"electron_barrier_ev": 1.92, "hole_barrier_ev": 5.294, "percent_with_a_gap": 100.0}, "partly_crystallised": false, "strongest_bragg_peak_of_the_cations": 0.255, "closest_pair_across_without_hydrogen": {"atoms": "Se–O", "angstrom": 2.94}, "hydrogens_on_no_anion": 0, "oxygens_with_two_or_more_hydrogens": 0, "silicons_with_under_four_anions": 0, "quench_ps": 13.8, "structure_from_learned_potential": {"lattice_angstrom": [[11.424, 0.0, 0.0], [-5.712, 9.894, 0.0], [0.0, 0.0, 28.81]], "sites_fractional": [["W", 0.1765, 0.7057, 0.0584], ["Se", 0.8422, 0.3714, 0.0029], ["Se", 0.8431, 0.3735, 0.1168], ["W", 0.3426, 0.039, 0.0594], ["Se", 0.0094, 0.7056, 0.0005], ["Se", 0.0108, 0.7091, 0.1148], ["W", 0.1757, 0.2057, 0.0592], ["Se", 0.8409, 0.8723, 0.0008], ["Se", 0.843, 0.8715, 0.1165], ["W", 0.3422, 0.5383, 0.0593], ["Se", 0.0086, 0.205, 0.0016], ["Se", 0.0089, 0.2049, 0.1172], ["W", 0.5086, 0.8714, 0.0598], ["Se", 0.1758, 0.5376, 0.0013], ["Se", 0.1755, 0.5397, 0.1168], ["W", 0.509, 0.3721, 0.0595], ["Se", 0.1775, 0.0408, 0.0011], ["Se", 0.175, 0.0382, 0.1167], ["W", 0.6757, 0.7051, 0.059], ["Se", 0.3427, 0.372, 0.0014], ["Se", 0.3421, 0.3719, 0.1171], ["W", 0.8422, 0.0382, 0.0594], ["Se", 0.5089, 0.7056, 0.0016], ["Se", 0.5091, 0.7046, 0.1171], ["W", 0.6745, 0.2048, 0.0602], ["Se", 0.3441, 0.8727, 0.0015], ["Se", 0.3414, 0.8715, 0.1168], ["W", 0.8426, 0.5404, 0.0589], ["Se", 0.5098, 0.2054, 0.0019], ["Se", 0.5079, 0.2052, 0.1175], ["W", 0.0092, 0.8737, 0.0579], ["Se", 0.6751, 0.5383, 0.0012], ["Se", 0.6766, 0.5392, 0.1169], ["W", 0.0102, 0.3719, 0.0595], ["Se", 0.6748, 0.0391, 0.0027], ["Se", 0.6757, 0.0382, 0.1176], ["O", 0.7887, 0.0891, 0.8227], ["Si", 0.1285, 0.0276, 0.4758], ["Si", 0.5908, 0.4191, 0.8005], ["O", 0.0432, 0.6463, 0.6698], ["O", 0.9396, 0.162, 0.6518], ["Si", 0.3364, 0.9444, 0.5165], ["O", 0.9983, 0.7293, 0.2783], ["O", 0.9454, 0.0042, 0.8617], ["Si", 0.8961, 0.8056, 0.6973], ["O", 0.8414, 0.044, 0.5641], ["O", 0.5935, 0.7635, 0.4173], ["Si", 0.0699, 0.5651, 0.4162], ["O", 0.0186, 0.8388, 0.7355], ["O", 0.5013, 0.8891, 0.7207], ["O", 0.4838, 0.0607, 0.4954], ["O", 0.3321, 0.0083, 0.2186], ["O", 0.7894, 0.2608, 0.8967], ["O", 0.3316, 0.4453, 0.3579], ["O", 0.3348, 0.7103, 0.7769], ["O", 0.3614, 0.618, 0.6984], ["O", 0.3951, 0.2635, 0.3793], ["O", 0.2133, 0.3828, 0.6541], ["Al", 0.0637, 0.3011, 0.621], ["O", 0.1849, 0.5595, 0.8413], ["O", 0.3274, 0.7998, 0.5069], ["Si", 0.9501, 0.6615, 0.6287], ["Si", 0.4435, 0.7339, 0.7366], ["O", 0.4373, 0.3213, 0.8169], ["O", 0.2843, 0.6209, 0.3175], ["O", 0.5956, 0.3918, 0.7436], ["Al", 0.7325, 0.4938, 0.6928], ["Si", 0.9081, 0.2063, 0.7915], ["Si", 0.6373, 0.6569, 0.4368], ["Si", 0.958, 0.4175, 0.3299], ["Si", 0.9033, 0.8607, 0.3992], ["Si", 0.3246, 0.1741, 0.8322], ["O", 0.3515, 0.8207, 0.8573], ["Si", 0.538, 0.3694, 0.2735], ["O", 0.3596, 0.9766, 0.5712], ["Si", 0.0042, 0.5318, 0.7084], ["O", 0.3844, 0.6234, 0.2349], ["O", 0.6212, 0.6323, 0.492], ["Si", 0.3725, 0.1833, 0.4278], ["O", 0.685, 0.087, 0.2699], ["O", 0.0116, 0.6455, 0.5807], ["Al", 0.5788, 0.2468, 0.5052], ["O", 0.263, 0.3807, 0.7433], ["Si", 0.3336, 0.6837, 0.8321], ["O", 0.8084, 0.2873, 0.3322], ["Si", 0.4197, 0.9667, 0.7075], ["O", 0.3967, 0.9508, 0.6533], ["O", 0.7241, 0.2369, 0.4812], ["O", 0.1742, 0.8542, 0.3464], ["O", 0.6425, 0.9439, 0.5062], ["O", 0.019, 0.0401, 0.5064], ["O", 0.5786, 0.3548, 0.6614], ["O", 0.901, 0.4103, 0.5369], ["O", 0.1291, 0.9953, 0.2842], ["O", 0.2379, 0.1708, 0.4545], ["O", 0.0577, 0.6325, 0.759], ["Al", 0.2833, 0.0828, 0.2592], ["O", 0.4553, 0.6538, 0.8433], ["Si", 0.9348, 0.0905, 0.6988], ["O", 0.9085, 0.3519, 0.8024], ["Si", 0.7921, 0.973, 0.8557], ["Si", 0.2266, 0.4975, 0.3548], ["O", 0.2046, 0.9553, 0.5012], ["O", 0.5472, 0.4516, 0.3205], ["O", 0.9511, 0.7986, 0.6446], ["O", 0.7199, 0.9763, 0.9036], ["Si", 0.0259, 0.5104, 0.5699], ["O", 0.3446, 0.2196, 0.7118], ["Si", 0.2242, 0.2236, 0.7395], ["O", 0.9714, 0.4433, 0.451], ["O", 0.1633, 0.5604, 0.5404], ["O", 0.2076, 0.1405, 0.7903], ["O", 0.8451, 0.4408, 0.7127], ["O", 0.9563, 0.5867, 0.2025], ["Si", 0.564, 0.6386, 0.5436], ["O", 0.0862, 0.1273, 0.7148], ["O", 0.6393, 0.3074, 0.2749], ["O", 0.7907, 0.5367, 0.6307], ["O", 0.6272, 0.5711, 0.8116], ["O", 0.2024, 0.5501, 0.4041], ["O", 0.5083, 0.1291, 0.7184], ["Si", 0.59, 0.6905, 0.812], ["O", 0.1493, 0.8311, 0.8133], ["Al", 0.6278, 0.4292, 0.599], ["O", 0.3309, 0.0271, 0.4178], ["O", 0.6058, 0.3105, 0.5594], ["O", 0.1204, 0.7169, 0.432], ["Si", 0.2701, 0.902, 0.8521], ["Al", 0.1868, 0.8741, 0.4057], ["O", 0.566, 0.5293, 0.578], ["O", 0.0874, 0.246, 0.5674], ["Si", 0.5691, 0.9673, 0.3041], ["Si", 0.8903, 0.3301, 0.4898], ["Si", 0.1271, 0.8062, 0.7577], ["O", 0.0774, 0.3802, 0.3368], ["O", 0.879, 0.1525, 0.7391], ["Si", 0.4995, 0.2633, 0.7069], ["O", 0.5942, 0.4772, 0.2305], ["Si", 0.975, 0.1397, 0.5335], ["O", 0.6563, 0.7851, 0.5684], ["Al", 0.0464, 0.5269, 0.8092], ["O", 0.7134, 0.8241, 0.8331], ["O", 0.054, 0.2445, 0.8111], ["O", 0.6282, 0.8966, 0.3381], ["O", 0.94, 0.842, 0.3469], ["Al", 0.8074, 0.3611, 0.8503], ["Si", 0.6755, 0.9115, 0.3926], ["O", 0.2727, 0.8945, 0.7333], ["O", 0.5905, 0.9713, 0.594], ["Si", 0.3169, 0.6819, 0.5427], ["O", 0.8369, 0.9569, 0.3975], ["Al", 0.6262, 0.0537, 0.4709], ["O", 0.6766, 0.3687, 0.8274], ["O", 0.4159, 0.623, 0.5326], ["O", 0.2002, 0.8956, 0.9016], ["O", 0.1962, 0.6962, 0.2436], ["O", 0.4406, 0.8539, 0.2759], ["O", 0.0204, 0.4296, 0.6158], ["Al", 0.0895, 0.1362, 0.8405], ["Si", 0.0622, 0.8568, 0.3139], ["O", 0.3847, 0.2507, 0.2657], ["O", 0.3676, 0.0595, 0.8354], ["O", 0.5629, 0.7162, 0.7589], ["O", 0.9385, 0.2191, 0.4933], ["O", 0.2296, 0.1665, 0.8745], ["Si", 0.3258, 0.6973, 0.2687], ["O", 0.0515, 0.9241, 0.4289], ["Si", 0.4307, 0.9134, 0.6034], ["Si", 0.2361, 0.4623, 0.7008], ["O", 0.0969, 0.4641, 0.7171], ["O", 0.977, 0.485, 0.2793], ["Si", 0.4573, 0.4216, 0.3673], ["O", 0.3519, 0.7514, 0.5943], ["O", 0.6452, 0.0203, 0.415], ["O", 0.8572, 0.9242, 0.6993], ["O", 0.5424, 0.0829, 0.3295], ["O", 0.5507, 0.5182, 0.4084], ["O", 0.7747, 0.6567, 0.71], ["Si", 0.6739, 0.2039, 0.3011], ["O", 0.9384, 0.5385, 0.8526], ["Si", 0.6831, 0.9362, 0.5587], ["O", 0.7979, 0.7204, 0.4241], ["O", 0.5007, 0.2765, 0.4598], ["O", 0.9797, 0.5294, 0.3685], ["Si", 0.0332, 0.626, 0.2525], ["H", 0.293, 0.9118, 0.2195], ["H", 0.4071, 0.6577, 0.2036], ["H", 0.5592, 0.5384, 0.2308], ["H", 0.8604, 0.5524, 0.2051], ["H", 0.1789, 0.9664, 0.9075], ["H", 0.7251, 0.0636, 0.9069], ["H", 0.8065, 0.2988, 0.9275], ["H", 0.971, 0.6045, 0.8769]]}, "structure_after_r2scan": {"lattice_angstrom": [[11.424, 0.0, 0.0], [-5.712, 9.894, 0.0], [0.0, 0.0, 28.81]], "sites_fractional": [["W", 0.1785, 0.7523, 0.0569], ["Se", 0.8452, 0.4192, 0.9998], ["Se", 0.8442, 0.4176, 0.1144], ["W", 0.3456, 0.0854, 0.0573], ["Se", 0.0116, 0.7522, 0.9988], ["Se", 0.0127, 0.755, 0.1143], ["W", 0.1786, 0.2522, 0.0569], ["Se", 0.8449, 0.9189, 0.999], ["Se", 0.8456, 0.919, 0.115], ["W", 0.3453, 0.5855, 0.057], ["Se", 0.0118, 0.2518, 0.9989], ["Se", 0.0123, 0.2521, 0.1151], ["W", 0.5117, 0.918, 0.0576], ["Se", 0.1788, 0.5856, 0.9989], ["Se", 0.1785, 0.5857, 0.1151], ["W", 0.5121, 0.4186, 0.0572], ["Se", 0.1794, 0.0858, 0.9989], ["Se", 0.1785, 0.0855, 0.115], ["W", 0.6786, 0.7522, 0.0571], ["Se", 0.3457, 0.4191, 0.9991], ["Se", 0.3452, 0.4186, 0.1151], ["W", 0.8454, 0.0856, 0.0572], ["Se", 0.5118, 0.7521, 0.9992], ["Se", 0.512, 0.7515, 0.1154], ["W", 0.6768, 0.2512, 0.0573], ["Se", 0.3467, 0.9188, 0.9995], ["Se", 0.3447, 0.9181, 0.1153], ["W", 0.8453, 0.5867, 0.0571], ["Se", 0.5113, 0.2519, 0.999], ["Se", 0.5114, 0.2518, 0.1156], ["W", 0.0119, 0.9197, 0.0566], ["Se", 0.6783, 0.5856, 0.9991], ["Se", 0.6788, 0.5857, 0.1152], ["W", 0.0127, 0.4186, 0.0571], ["Se", 0.6773, 0.0845, 1.0], ["Se", 0.6785, 0.0855, 0.1155], ["O", 0.7872, 0.0789, 0.8235], ["Si", 0.1255, 0.0137, 0.4757], ["Si", 0.591, 0.4081, 0.8012], ["O", 0.0416, 0.6334, 0.6704], ["O", 0.938, 0.1487, 0.6528], ["Si", 0.3342, 0.9315, 0.5165], ["O", 0.0056, 0.7352, 0.2748], ["O", 0.9428, 0.9982, 0.8649], ["Si", 0.8956, 0.7931, 0.6979], ["O", 0.8393, 0.0321, 0.5642], ["O", 0.593, 0.7543, 0.4166], ["Si", 0.068, 0.552, 0.4164], ["O", 0.0186, 0.8263, 0.7358], ["O", 0.5007, 0.8764, 0.7204], ["O", 0.4818, 0.0468, 0.4956], ["O", 0.335, 0.0053, 0.2247], ["O", 0.7916, 0.252, 0.8979], ["O", 0.3255, 0.4287, 0.3566], ["O", 0.3345, 0.6973, 0.7768], ["O", 0.3606, 0.6052, 0.6983], ["O", 0.3939, 0.2518, 0.3795], ["O", 0.2106, 0.3689, 0.6545], ["Al", 0.0606, 0.2873, 0.6216], ["O", 0.1866, 0.5505, 0.842], ["O", 0.325, 0.7864, 0.5078], ["Si", 0.9486, 0.6483, 0.6293], ["Si", 0.443, 0.7212, 0.7365], ["O", 0.4364, 0.3109, 0.8166], ["O", 0.2958, 0.6234, 0.3213], ["O", 0.5957, 0.3794, 0.7442], ["Al", 0.7312, 0.4809, 0.6936], ["Si", 0.9076, 0.196, 0.7929], ["Si", 0.6332, 0.6456, 0.4366], ["Si", 0.9577, 0.4155, 0.3278], ["Si", 0.9009, 0.8463, 0.3995], ["Si", 0.3237, 0.1647, 0.8331], ["O", 0.3548, 0.813, 0.8563], ["Si", 0.5392, 0.3654, 0.2737], ["O", 0.3572, 0.9645, 0.5712], ["Si", 0.0033, 0.5198, 0.7094], ["O", 0.377, 0.6034, 0.2376], ["O", 0.6199, 0.6245, 0.4922], ["Si", 0.3697, 0.1705, 0.4278], ["O", 0.6898, 0.0824, 0.2692], ["O", 0.0099, 0.632, 0.5814], ["Al", 0.5761, 0.2333, 0.5057], ["O", 0.2619, 0.3691, 0.7438], ["Si", 0.3353, 0.6742, 0.8323], ["O", 0.81, 0.2827, 0.3309], ["Si", 0.4198, 0.9549, 0.7077], ["O", 0.3987, 0.943, 0.6533], ["O", 0.7215, 0.2238, 0.482], ["O", 0.1706, 0.8381, 0.3469], ["O", 0.6402, 0.9306, 0.5061], ["O", 0.0176, 0.0278, 0.5069], ["O", 0.5767, 0.3425, 0.6622], ["O", 0.8992, 0.3972, 0.5372], ["O", 0.1328, 0.9982, 0.2905], ["O", 0.2339, 0.1566, 0.454], ["O", 0.0581, 0.6208, 0.7597], ["Al", 0.2832, 0.0825, 0.2626], ["O", 0.4576, 0.6449, 0.8431], ["Si", 0.9343, 0.0782, 0.7], ["O", 0.9091, 0.3421, 0.8037], ["Si", 0.7886, 0.9621, 0.8569], ["Si", 0.2268, 0.4892, 0.354], ["O", 0.2025, 0.9428, 0.5017], ["O", 0.5498, 0.4446, 0.322], ["O", 0.9499, 0.7856, 0.6451], ["O", 0.7048, 0.9548, 0.903], ["Si", 0.0234, 0.4963, 0.5705], ["O", 0.344, 0.2079, 0.7132], ["Si", 0.2231, 0.2118, 0.7408], ["O", 0.9671, 0.4302, 0.451], ["O", 0.1617, 0.5462, 0.5416], ["O", 0.2058, 0.1297, 0.7915], ["O", 0.8442, 0.429, 0.7138], ["O", 0.9799, 0.5963, 0.1987], ["Si", 0.563, 0.6271, 0.544], ["O", 0.0859, 0.1153, 0.7156], ["O", 0.6355, 0.2975, 0.275], ["O", 0.7893, 0.5229, 0.6314], ["O", 0.6283, 0.5608, 0.8115], ["O", 0.197, 0.5316, 0.4045], ["O", 0.5076, 0.117, 0.7196], ["Si", 0.592, 0.681, 0.8119], ["O", 0.1513, 0.8216, 0.8133], ["Al", 0.6262, 0.4158, 0.5995], ["O", 0.3282, 0.0141, 0.4181], ["O", 0.6033, 0.2961, 0.5602], ["O", 0.1211, 0.7041, 0.433], ["Si", 0.2714, 0.8925, 0.8525], ["Al", 0.1851, 0.8597, 0.4058], ["O", 0.5668, 0.5176, 0.578], ["O", 0.0849, 0.2333, 0.568], ["Si", 0.5766, 0.961, 0.3032], ["Si", 0.8878, 0.3175, 0.4898], ["Si", 0.1276, 0.7944, 0.758], ["O", 0.0796, 0.3807, 0.3321], ["O", 0.8802, 0.1416, 0.7404], ["Si", 0.4986, 0.251, 0.7078], ["O", 0.6001, 0.4742, 0.2315], ["Si", 0.9733, 0.1274, 0.5337], ["O", 0.6545, 0.7733, 0.5691], ["Al", 0.0464, 0.5171, 0.811], ["O", 0.7168, 0.8151, 0.8323], ["O", 0.0537, 0.2337, 0.8121], ["O", 0.6381, 0.8926, 0.3375], ["O", 0.937, 0.8263, 0.3476], ["Al", 0.8077, 0.352, 0.852], ["Si", 0.6784, 0.903, 0.3924], ["O", 0.272, 0.8808, 0.7327], ["O", 0.5886, 0.9592, 0.5938], ["Si", 0.3147, 0.6691, 0.5438], ["O", 0.8386, 0.946, 0.3989], ["Al", 0.6245, 0.041, 0.4709], ["O", 0.6764, 0.3574, 0.8281], ["O", 0.4141, 0.6106, 0.5341], ["O", 0.1985, 0.8813, 0.9015], ["O", 0.2032, 0.6932, 0.2467], ["O", 0.4517, 0.8445, 0.2749], ["O", 0.0165, 0.4151, 0.6165], ["Al", 0.0882, 0.1276, 0.8434], ["Si", 0.0636, 0.8512, 0.3145], ["O", 0.384, 0.2513, 0.2662], ["O", 0.3676, 0.0507, 0.8361], ["O", 0.5634, 0.7048, 0.7586], ["O", 0.937, 0.2072, 0.4937], ["O", 0.2309, 0.1597, 0.8756], ["Si", 0.3309, 0.6896, 0.2705], ["O", 0.0483, 0.9084, 0.4296], ["Si", 0.4292, 0.9023, 0.6035], ["Si", 0.2348, 0.4499, 0.701], ["O", 0.0962, 0.4521, 0.7173], ["O", 0.9704, 0.487, 0.2784], ["Si", 0.4538, 0.4098, 0.3673], ["O", 0.3484, 0.7396, 0.5953], ["O", 0.6474, 0.0113, 0.4151], ["O", 0.8572, 0.9119, 0.7004], ["O", 0.5466, 0.0734, 0.3295], ["O", 0.5404, 0.5052, 0.41], ["O", 0.7744, 0.644, 0.7105], ["Si", 0.6744, 0.1967, 0.3004], ["O", 0.9384, 0.5292, 0.8536], ["Si", 0.6811, 0.9238, 0.5585], ["O", 0.7933, 0.7056, 0.4238], ["O", 0.496, 0.2619, 0.4608], ["O", 0.9789, 0.5213, 0.3688], ["Si", 0.0401, 0.6286, 0.251], ["H", 0.3004, 0.9095, 0.2247], ["H", 0.3541, 0.597, 0.2053], ["H", 0.5653, 0.5355, 0.2296], ["H", 0.8833, 0.5581, 0.1974], ["H", 0.1771, 0.9504, 0.9098], ["H", 0.7104, 0.0407, 0.9097], ["H", 0.8029, 0.2863, 0.9291], ["H", 0.9677, 0.5954, 0.878]]}, "definitions": "The barrier for holes is the channel's valence edge less the insulator's, and that for electrons is the insulator's conduction edge less the channel's. By our own rule, the glass's valence edge passes over one filled level for every 20 anions, which in oxides usually puts it 0.2 to 0.7 eV under the highest, and with nitrogen can put it further. Its conduction edge passes over up to as many empty levels that are spread over fewer than ten atoms.", "run_times": ["r²SCAN and HSE06 on the channel in our DFT code, 2 runs (3 to 12 atoms): 24 to 45 s each on 16 vCPUs (AMD EPYC, Intel Xeon).", "melt, quench and vibrations of the glass with PET-MAD, 6 runs (116 atoms): 2,184 to 2,346 s each on 4 vCPUs (AMD EPYC).", "r²SCAN relaxation of the glass in our DFT code, 6 runs (116 atoms): 107 to 225 s each on 16 vCPUs (AMD EPYC, Intel Xeon).", "levels of the glass in our DFT code, once with HSE06 and twice with dielectric-dependent PBE0, 6 runs (116 atoms): 189 to 423 s each on 16 vCPUs (AMD EPYC).", "melt and quench of the film with PET-MAD, 16 runs (157 atoms): 2,177 to 3,056 s each on 4 vCPUs (AMD EPYC).", "relaxation of the sheet on the film with PET-MAD and D3, 16 runs (193 atoms): 423 to 910 s each on 4 vCPUs (AMD EPYC).", "r²SCAN+rVV10 relaxation of the stack in our DFT code, 16 runs (193 atoms): 66 to 148 s each on 16 vCPUs (AMD EPYC, Intel Xeon)."]}